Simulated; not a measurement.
{"step": "AlCpCl2* → AlCpCl* + Cl*", "abbreviations": {"Cp": "cyclopentadienyl, C5H5"}, "face": "RhAl(110)", "about": "Part of a network of reactions for the thermal atomic layer deposition of RhAl on itself. The slab was cut from the crystal at rev-vdW-DF2's lattice (a = 2.990 Å), and is 6.4 Å thick, with its lowest 50% of atoms held and Al and Rh outermost. In rev-vdW-DF2 it had the lowest surface energy of 8 endings of 5 low-index faces that aren't polar, each in its smallest cell, at chemical potentials midway between those of the film's equilibria with its two neighbouring solids. In rev-vdW-DF2's tests of this slab with Cl, CO and an adatom, a finer k-mesh than the energies' moved an energy of adsorption by up to 0.04 eV (2.3%), a wider cell (where the site was the same) by 0.009 eV (0.5%), and more held layers by 0.06 eV (3.7%), where the percentages are of those energies' mean size.", "method": "Plane-wave PAW DFT in our DFT code. rev-vdW-DF2 made the structures and vibrations, from starts that learned potentials proposed, and r²SCAN+rVV10, optB88-vdW and RPBE are single points on those structures. optB88-vdW is close kin to rev-vdW-DF2, so their agreement shows little, and RPBE has no dispersion, so it binds large fragments too weakly. A star marks what is adsorbed. Each fragment is alone in its cell on a clean face, where a film that grows is crowded and rough. Energies are electronic, with no zero-point energy unless they say so. The slab is Al32Rh32, with its lowest 32 atoms held, in a cell of 1.01 nm² by 25 Å, with a dipole correction. Its k-mesh is 2×2 shifted for structures and 3×3 for energies, which are extrapolated from a Gaussian smearing of 0.2 eV. Each energy had a search for lower electronic states. rev-vdW-DF2's also tested for a magnet, and the other methods have spin only where it found one. Wavenumbers are with the slab held still, so by the reduced mass the stretch of a bond to one of its atoms is too low, by up to about half where that atom is much the lighter. Reactants and products are each at their lowest found, and apart, from runs that aren't among those timed here. Free molecules and solids were relaxed in rev-vdW-DF2 too, in cells and meshes of their own, and each method has one cutoff for them and the slab. Atoms count as bonded within 1.22 times the sum of their covalent radii plus 0.1 Å, and hollows of different stacking aren't told apart.", "search": "The learned potential PET-MAD began 18 scans and 40 guesses with the bonds half made, and refined the lowest, which it also tried at 24 other places. Another learned potential climbed from 32 copies of the lowest tops. DFT tried 1 of the lowest paths, and a lower one may exist. Moves between sites and conformers are taken to be faster than the step. One calculator jumped between all these structures, which is the likely cause of any warning on its trajectory's energy.", "known_errors": ["Against 15 barriers of small molecules on Ru, Rh, Ir and NiAl, derived from measurements (three are those of functionals that match molecular beams, one of them RPBE), the mean absolute error was 0.41 eV (46% of the mean size) in rev-vdW-DF2, 0.50 (55%) in r²SCAN+rVV10, 0.35 (39%) in optB88-vdW and 0.16 (18%) in RPBE. On average rev-vdW-DF2 put the 7 from the gas 0.56 eV (77%) too low, the 5 splittings on the surface 0.29 eV (31%) too low and the 3 recombinations 0.28 eV (22%) too high. In rev-vdW-DF2, 29 differences between them of over 0.2 eV (0.87 on average) were 58% off, and 86% had the right sign. So rev-vdW-DF2 missed our pass mark (0.2 eV and 25%, with differences under 50% off and 85% right in sign). RPBE met it. Trends between faces are barely tested. No measured case had a halogen, a precursor or a large ligand, or was on Mo or a silicide.", "In all 26 whole reactions that were checked against tabulated enthalpies (of metal halides, carbonyls and RuO₄), all four methods put the way from the gaseous precursor to the film too far uphill, by a mean 1.6 to 1.9 eV a molecule (47% to 57% of the mean size). Their spread doesn't show this error, and how it's shared among the steps is unknown.", "A random 162 steps were searched again on PET-MAD alone, about three times as hard and from another seed. In rev-vdW-DF2 its top was over 0.1 eV lower (about 14% of a typical barrier) in 24, and that much higher in 11. Only 10 of the lower ones were converged saddles that lead to the products, and those were at most 0.5 eV lower.", "As a test of the program alone, VASP made r²SCAN+rVV10 single points on the same structures for 1099 steps of smaller fragments without spin. Its barriers differed from our DFT code's by a mean 0.004 eV (0.6% of their mean size), and by at most 0.03."], "outcome": "The top is a saddle that was converged on DFT's forces, with a negative curvature along its mode. DFT relaxations from its two sides gave the structures before and after it. Those could stop at 0.05 eV/Å, so either may be a shelf and no true minimum.", "top_above_the_reactants_eV": {"rev-vdW-DF2": 0.22, "r²SCAN+rVV10": 0.22, "optB88-vdW": 0.26, "RPBE": 0.3, "range": "0.08 eV, 32% of their mean size (0.04 eV without RPBE)"}, "top_above_the_free_molecule_eV": {"rev-vdW-DF2": -2.47, "r²SCAN+rVV10": -2.77, "optB88-vdW": -2.27, "RPBE": -0.59, "range": "2.18 eV, 108% of their mean size (0.50 eV without RPBE)", "signs": "agree"}, "reaction_energy_eV": {"rev-vdW-DF2": -0.06, "r²SCAN+rVV10": -0.11, "optB88-vdW": -0.01, "RPBE": -0.05, "range": "0.10 eV, of values near zero (0.10 eV without RPBE)", "signs": "too near zero to tell"}, "rates": {"about": "By transition-state theory, at kT/h over the highest in free energy of the top and the two sides, with no tunnelling, diffusion or count of equivalent paths. Where two fragments meet, a constant is per site, and is to be multiplied by both coverages. The adsorbate's atoms vibrate harmonically on a rigid slab, with imaginary modes and those under 50 cm⁻¹ raised to that, which understates the entropy of what is loosely bound.", "°C": [200, 300, 400], "forward": {"rev-vdW-DF2_zero_point_change_to_the_top_eV": -0.01, "rev-vdW-DF2_prefactor_over_the_top_at_300_°C_per_s": "2.2e+12", "log10_rate_constant_per_s": {"rev-vdW-DF2": [10.1, 10.5, 10.8], "r²SCAN+rVV10": [10.1, 10.5, 10.8], "optB88-vdW": [9.6, 10.1, 10.4], "RPBE": [9.3, 9.8, 10.2], "range": [0.8, 0.7, 0.6], "range_without_RPBE": [0.5, 0.4, 0.4]}}, "backward": {"rev-vdW-DF2_zero_point_change_to_the_top_eV": 0.0, "rev-vdW-DF2_prefactor_over_the_top_at_300_°C_per_s": "1.4e+12", "log10_rate_constant_per_s": {"rev-vdW-DF2": [9.1, 9.6, 10.0], "r²SCAN+rVV10": [8.6, 9.2, 9.7], "optB88-vdW": [9.2, 9.7, 10.1], "RPBE": [8.4, 9.0, 9.5], "range": [0.8, 0.7, 0.6], "range_without_RPBE": [0.6, 0.5, 0.4]}}, "from_the_gas": {"about": "Of an ideal gas that is trapped at every collision, and then either leaves or takes this step, on 15 sites a nm².", "collisions_per_site_and_s_at_10_Pa": [6300.0, 5700.0, 5300.0], "log10_chance_per_collision": {"rev-vdW-DF2": [0.0, 0.0, 0.0], "r²SCAN+rVV10": [0.0, 0.0, 0.0], "optB88-vdW": [0.0, 0.0, 0.0], "RPBE": [-0.6, -1.5, -2.2], "range": [0.6, 1.5, 2.2], "range_without_RPBE": [0.0, 0.0, 0.0]}}}, "in_rev-vdW-DF2": {"apart": {"AlCpCl2*": "Al to 1 Al and 2 Rh; C to 1 Rh (×4); C to 1 Al; Cl to 1 Rh", "AlCpCl*": "Al to 2 Al and 2 Rh; C to 1 Rh (×4); C to 1 Al", "Cl*": "Cl to 1 Al and 2 Rh"}, "along_the_path": {"before": {"eV_against_the_top_on_the_structures_mesh": -0.25, "parting_Al1–Cl13_Å": 2.27, "bonded": "Al to 1 Al and 2 Rh; C to 1 Rh (×4); C to 1 Al; Cl to 1 Rh"}, "top": {"eV_against_the_top_on_the_structures_mesh": 0.0, "parting_Al1–Cl13_Å": 2.67, "bonded": "Al to 1 Al and 2 Rh; C to 1 Rh (×4); C to 1 Al; Cl to 1 Al and 1 Rh"}, "after": {"eV_against_the_top_on_the_structures_mesh": -0.1, "parting_Al1–Cl13_Å": 3.43, "bonded": "Al to 2 Al and 2 Rh; C to 1 Rh (×4); C to 1 Al; Cl to 1 Al and 2 Rh"}}, "at_the_top": {"bonds_to_the_slab_Å": {"Al1–Rh(s)": [2.48, 2.65], "Al1–Al(s)": [2.61], "C2–Rh(s)": [2.25], "C4–Rh(s)": [2.28], "C6–Rh(s)": [2.25], "C8–Rh(s)": [2.26], "C10–Al(s)": [2.41], "Cl13–Rh(s)": [2.52], "Cl13–Al(s)": [2.67]}, "own_bonds_Å": {"C2–C4": 1.43, "C4–C6": 1.48, "C6–C8": 1.43, "Al1–C10": 2.16, "C2–C10": 1.52, "C8–C10": 1.51, "Al1–Cl12": 2.13, "Al1–Cl13": 2.67}, "bader_charge_e": -0.36, "bader_charges_e": {"Al1": 2.03, "C2": -0.11, "C4": -0.16, "C6": -0.14, "C8": -0.13, "C10": -0.67, "Cl12": -0.82, "Cl13": -0.65}, "work_function_eV": {"clean": 5.05, "with_it": 4.82}, "d_band_centre_of_the_bonded_atoms_when_clean_eV": -1.61, "largest_move_of_a_slab_atom_Å": 0.16, "wavenumbers_cm-1": "70i 63 84 99 128 139 165 184 212 237 242 276 327 356 514 550 567 748 754 810 815 871 914 920 954 960 978 1036 1049 1146 1223 1291 1316 1358 2840 3068 3075 3087 3114", "structure_Å": "Al1 0.00 0.00 1.89; C2 3.24 -0.73 2.07; H3 3.60 0.19 2.52; C4 4.06 -1.90 2.01; H5 5.07 -1.93 2.42; C6 3.18 -3.09 2.01; H7 3.52 -4.05 2.42; C8 1.83 -2.64 2.06; H9 1.04 -3.27 2.49; C10 1.79 -1.15 2.26; H11 1.53 -0.95 3.33; Cl12 -0.97 0.33 3.76; Cl13 1.68 2.07 2.10; Al(s) 1.43 -0.89 -0.11; Rh(s) -1.14 -0.82 -0.15; Rh(s) 0.54 1.65 -0.11; Rh(s) 4.01 -0.90 -0.04; Rh(s) 2.32 -3.29 -0.05; Al(s) 3.22 1.58 -0.03"}}, "notes": ["No barrier was sought between the gas and its adsorbed state."], "doubts": ["Some of these results are doubtful; see the notes after them."], "notes_on_the_results": {"doubts": ["AlCpCl2* has a ring that lies on the slab, and holds its Al by only one carbon, so it's well on the way to splitting.", "AlCpCl* has a ring that lies on the slab, and holds its Al by only one carbon, so it's well on the way to splitting."]}, "run_times": ["a search for a fragment's poses with the learned potential PET-MAD (77 atoms): 564 s on 16 vCPUs (AMD EPYC).", "a search for a step's saddles with the learned potential PET-MAD (77 atoms): 856 s on 16 vCPUs (Intel Xeon).", "rev-vdW-DF2 search for a saddle and its ends in our DFT code, with the learned potential PET-MAD choosing the steps (77 atoms): 224 s on 16 vCPUs (AMD EPYC).", "rev-vdW-DF2 relaxation of a slab in our DFT code (64 atoms): 21 s on 16 vCPUs (AMD EPYC).", "rev-vdW-DF2 single point on a slab in our DFT code, with a search for lower electronic states, 3 runs (64 to 77 atoms): 12 to 262 s each on 16 vCPUs (AMD EPYC, Intel Xeon).", "r²SCAN+rVV10 single point on a slab in our DFT code, with a search for lower electronic states, 2 runs (64 to 77 atoms): 72 to 142 s each on 16 vCPUs (AMD EPYC, Intel Xeon).", "optB88-vdW single point on a slab in our DFT code, with a search for lower electronic states, 2 runs (64 to 77 atoms): 21 to 37 s each on 16 vCPUs (AMD EPYC).", "RPBE single point on a slab in our DFT code, with a search for lower electronic states, 2 runs (64 to 77 atoms): 18 to 27 s each on 16 vCPUs (AMD EPYC).", "searches for saddles and their ends with a learned potential, and not DFT (77 atoms): 15 s on one shared H100.", "rev-vdW-DF2 force constants of an adsorbate by finite differences in our DFT code, 3 runs (77 atoms): 206 to 699 s each on 16 vCPUs (AMD EPYC, Intel Xeon)."]}